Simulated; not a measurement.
{"formula": "UTi2O6", "space_group": "C2/m", "property": "refractive index and optical absorption", "method": {"name": "r²SCAN+U by independent particles, moved to HSE06's gap, without excitons, local fields, phonons or spin–orbit coupling", "program": "dft", "known_error": "We have no test on magnets, and in our tests on 54 other crystals with direct gaps over 1.2 eV, it missed the refractive index measured below the gap by 3% on average."}, "notes": ["Spin–orbit coupling, which is left out, splits a partly filled f shell, and may change the gap and this spectrum markedly.", "The onsets share the error of HSE06's gap. We have no test on such magnets, and in our tests on four magnetic dioxides of actinides HSE06 missed the measured gap by 0.3 eV on average.", "Coordinates of k are in the reciprocal axes of the conventional cell.", "The remaining notes are on the crystal's structure and ground state.", "The ground state's moments on uranium are the spins alone, without the orbital moments that spin–orbit coupling brings. The real moments on uranium, and their order, may be quite different, or they may vanish.", "In our tests on UO₂, CeO₂ and CeF₃, the gap in r²SCAN+U was about 1 to 3 eV too narrow (against the measured gaps in Chen and Kaltsoyannis, J. Phys. Chem. C 126, 11426, 2022; Lukens et al., Chemical Science, 2023; and Itoh et al., Journal of Luminescence, 2009).", "With spin–orbit coupling a gap in r²SCAN+U is usually too narrow, so it needn't be nearer the real one than the gap without.", "r²SCAN+U can choose the wrong magnetic order, or give one to a crystal that really has none."], "caution": "The crystal's structure or ground state is in some doubt; see the notes after the results.", "values": {"refractive_index_at_long_wavelengths": 2.21, "electronic_permittivity": 4.88, "refractive_index_at_589_nm": 2.3, "refractive_index_at_589_nm_by_polarisation": {"at 18° from c": 2.27, "along b": 2.3, "at 47° from a": 2.33}, "birefringence_at_long_wavelengths": 0.041, "birefringence_at_589_nm": 0.065, "abbe_number": null, "onset_of_direct_absorption_at_1_per_μm_eV": 2.54, "onset_above_band_gap_eV": 0.33, "onset_of_direct_absorption_at_10_per_μm_eV": 5.1, "direct_absorption_at_589_nm_per_μm": 0, "efficiency_of_an_ideal_solar_cell_0.5_μm_thick_by_direct_absorption_percent": 9.7}, "structure": {"cell": {"a": 9.867, "b": 3.792, "c": 6.914, "beta": 118.93}, "sites": [["U", "2a", 0, 0, 0], ["Ti", "4i", 0.1778, 0, 0.6102], ["O", "4i", 0.0235, 0, 0.6929], ["O", "4i", 0.2796, 0, 0.4052], ["O", "4i", 0.348, 0, 0.8947]], "relaxed_in": "r²SCAN+U (U = 1 eV on uranium and 1.4 eV on Ti)", "starting_structure": "a measured one from the Crystallography Open Database"}, "ground_state": {"method": "r²SCAN+U", "program": "dft", "energy_above_hull_meV_per_atom": 0, "magnetic_order": "ferromagnetic", "kind_of_order_is_decided_in_this_method": false}, "notes_on_the_results": {"notes": ["Every transition is moved up by 1.06 eV, which makes the least direct gap 2.50 eV, as in HSE06. The band gap in HSE06 is 2.21 eV, and without phonons nothing is absorbed between the two.", "The transition across r²SCAN+U's least direct gap, at the zone-boundary point k = (0.5, 0.5, −0.5), is forbidden or nearly so: its Kane energy 2|p|²/m is under 0.01 eV. No transition at that point up to 3.0 eV higher has a mean Kane energy of 1 eV.", "Some polarisation reaches 1 per μm at 2.52 eV, and at 2.63 eV all of them do, a spread of 0.11 eV. The first polarisation lies at 43° from c and the last along b, 90° apart.", "Up to 9 eV, the mean ε₂, smoothed, has peaks of 0.71 at 2.9 eV and 7.3 at 5.7 eV.", "The mean index rises by 0.1705 from 656 to 486 nm, for an Abbe number of 7.6, which doesn't count, since the crystal absorbs at or near those wavelengths.", "Sunlight (AM1.5G) offers 10.4 mA/cm² above the band gap of 2.21 eV, of which a film 500 nm thick on a mirror, with no reflection at its front, absorbs 5.5 by direct transitions. With only the radiative loss of a perfect absorber with that gap, a film's efficiency would be 9.7%.", "In a magnet one shift for all transitions is crude, and those within an ion's own shell, which colour many such crystals, are missing. With uranium, spin–orbit coupling could lower the edge by as much as 1.2 eV. If p, d or f levels of uranium form a band edge, spin–orbit coupling mixes them, which can brighten a weak or forbidden transition, though not one that parity forbids, and can shrink the spread between polarisations. r²SCAN+U misplaces the f levels of uranium, so the transitions from or to them are unreliable.", "The remaining notes are on the crystal's structure and ground state.", "The magnetic order is undecided, since the lowest states are too close to rank with confidence.", "The gap depends on the order: in r²SCAN+U and on the same k-points, another state, with opposed spins and no net moment, has a gap that is 0.06 eV wider."]}, "run_times": {"this_property": ["HSE06 single point with band energies, 2 runs (9 atoms, 81 k-points, bands at 7 k-points, spin-polarised): 3.1 to 4.6 min each on 16 vCPUs (AMD EPYC).", "PBEsol+U single point, 2 runs (9 atoms, 30 k-points, spin-polarised): 9 to 10 s each on 4 vCPUs (AMD EPYC).", "PBEsol+U search for the lowest filling of the orbitals (9 atoms, 30 k-points, spin-polarised, light settings): 58 s on 4 vCPUs (AMD EPYC).", "r²SCAN+U single point with independent-particle optics, 2 runs (9 atoms, 400 k-points, spin-polarised): 36 s (1 k-point for the optics, 34 empty bands) and 2.8 min (48 empty bands) on 16 vCPUs (AMD EPYC).", "Together these used 3.0 vCPU-hours."]}}